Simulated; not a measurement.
{"formula": "Ba2PtSb3", "space_group": "Fmmm", "property": "optical response and colour of a metal", "method": {"name": "r²SCAN+rVV10", "program": "dft", "known_error": "In our tests on 21 metals, its reflectance near 633 nm missed the measured one by 4 percentage points in the median, but by 19 to 28 in copper, TiN and AuAl₂, and in an earlier test by 38 in VN."}, "notes": ["The spectrum is that of independent particles, without local fields or spin–orbit coupling. The free electrons' damping isn't calculated, but taken as 0.1 eV. The transitions between bands are smeared by 0.1 eV, and their lifetimes, which would smooth peaks and dips, are left out.", "A reflectance is a flat surface's at normal incidence, and the colour is that of its mirror reflection in daylight. They and ε are means over polarisations. The film is free-standing and has that mean ε, and the sunlight is AM1.5G. The sphere is far smaller than the wavelength, and a value for a range is a mean over photon energy.", "The lowest plasmon is taken as the first energy at which ε₁ rises through zero with an ε₂ under 2, or under 5 if that zero is sharp. The strongest peak of energy loss can lie far higher. Over 8 eV ε₁ often grazes zero, so the plasmon can be many eV wide, and another zero could have counted. Its energy hasn't been tested against measurement."], "structure": {"cell": {"a": 9.684, "b": 10.119, "c": 15.991}, "sites": [["Ba", "8f", 0.25, 0.25, 0.25], ["Ba", "8g", 0.2396, 0, 0], ["Pt", "8i", 0, 0, 0.3242], ["Sb", "8i", 0, 0, 0.1632], ["Sb", "16m", 0, 0.217, 0.4119]], "relaxed_in": "r²SCAN+rVV10", "starting_structure": "a calculated one from the Alexandria database"}, "values": {"unscreened_plasma_energy_of_free_electrons_eV": 2.66, "least_unscreened_plasma_energy_over_polarisations_eV": 1.2, "polarisation_of_plasmon_and_onset": "along b", "lowest_plasmon_eV": 10.93, "interband_onset_eV": null, "reflectance_percent": {"450 nm": 45, "550 nm": 43, "633 nm": 46, "650 nm": 46}, "permittivity_at_633_nm": {"ε1": 4.8, "ε2": 17}, "interband_ε2": {"0.5 eV": 25, "0.75 eV": 9.8, "1 eV": 10, "1.25 eV": 12, "1.5 eV": 13, "2 eV": 17, "3 eV": 9.8, "5 eV": 6.0}, "colour_CIELAB": {"L*": 72, "a*": 2, "b*": -1, "C*": 2}, "sunlight_absorbed_by_an_opaque_piece_percent": 56, "daylight_through_a_10_nm_film_percent": 29, "width_of_hyperbolic_range_eV": 0.0, "absorption_of_a_small_sphere_in_water_um2_per_um3": {"400 to 700 nm": 14, "700 to 1350 nm": 4.9}, "mean_interband_ε2_from_800_to_2500_nm": 12}, "ground_state": {"method": "r²SCAN+rVV10", "program": "dft", "energy_above_hull_meV_per_atom": 101, "magnetic_order": "none"}, "notes_on_the_results": {"notes": ["The free electrons' plasma energy is 2.66 eV (1.2 along a, 3.9 along b and 2.2 along c). The plasmon is given for light polarised along b, where the crystal conducts best. That polarisation's ε₁ first rises through zero at 0.91 eV, but with an ε₂ of 14 that is too damped to count as a plasmon. The lowest zero that is sharp, or has little loss, is the plasmon at 10.93 eV.", "Up to 8 eV, the mean ε₂ of the transitions between bands has a local peak of 18 at 1.8 eV. For light polarised along b, the ε₂ of the transitions between bands is already over 1 at 0.3 eV, the lowest energy that is looked at, so no onset is given. A clear window, in which it stays under 1 just above the plasmon, is looked for only where the plasmon lies under 5 eV.", "At 633 nm, by axis, ε is 6.4 + 8.4i along a, 1.6 + 21i along b and 6.3 + 23i along c. Depending on the polarisation, it reflects 33% along a, 53% along b and 52% along c, a contrast of 20 points.", "The absorption of a small sphere of it in water has no strong, clear peak between 0.5 and 5 eV, but rises to 67 μm² per μm³ by 5 eV. The sphere's plasmon needs ε₁ near −3.5 and a small ε₂.", "From 2.34 eV to 7.04 eV, ε₁ is negative for one polarisation and positive for another, and that is the widest of several such stretches. But to count as hyperbolic it has to be larger in size than ε₂ in both, and no such range is 0.05 eV wide. Within that stretch it comes nearest at 3.28 eV, where ε is 5.2 + 6.0i along a, −4.2 + 8.3i along b and −2.4 + 9.7i along c."]}, "run_times": {"this_property": ["r²SCAN+rVV10 single point with independent-particle optics (12 atoms, 144 k-points, 36-point k-mesh for the optics, 220 bands, k·p interpolation between the k-points): 30 s on 16 vCPUs (AMD EPYC)."]}}